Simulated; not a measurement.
{"formula": "K2ZrAs2O6", "space_group": "P-3m1", "property": "band gap", "method": {"name": "HSE06, without phonons or spin–orbit coupling, but for the values that name the coupling", "program": "dft", "known_error": "In our tests on crystals other than halides to which it gave 4 to 6 eV, HSE06 missed 14 measured band gaps by 0.4 eV on average, nearly always too narrow, and 28 edges of absorption by as much, either way."}, "structure": {"cell": {"a": 5.7, "c": 6.926}, "sites": [["K", "2d", "1/3", "2/3", 0.1905], ["Zr", "1a", 0, 0, 0], ["As", "2d", "1/3", "2/3", 0.7113], ["O", "6i", 0.1762, 0.8238, 0.8322]], "relaxed_in": "r²SCAN", "starting_structure": "a calculated one from the Alexandria database"}, "values": {"band_gap_eV": 4.72, "gap_type": "indirect", "valence_top_at": "Γ", "conduction_bottom_at": "M", "least_direct_gap_eV": 5.05, "least_direct_gap_at": "Γ", "band_gap_with_spin_orbit_eV": 4.71}, "ground_state": {"method": "r²SCAN", "program": "dft", "energy_above_hull_meV_per_atom": 21, "band_gap_eV": 3.9, "magnetic_order": "none"}, "notes_on_the_results": {"notes": ["The gap with spin–orbit coupling is HSE06's, less the 0.01 eV that the coupling takes from the gap in r²SCAN on this structure.", "The remaining notes are on the crystal's structure and ground state.", "The crystal's relaxation began in space group C2/m with 11 atoms in the primitive cell, and ended within 0.03 Å of the higher symmetry of space group P-3m1."]}, "run_times": {"this_property": ["HSE06 single point with band energies (11 atoms, 36 k-points, bands at 5 k-points): 40 s on 16 vCPUs (Intel Xeon).", "r²SCAN+SOC single point with band energies (11 atoms, 48 k-points, with a search for the band edges over many further k-points): 11 s on 16 vCPUs (Intel Xeon).", "Together these used 14 vCPU-minutes.", "Of these, the runs added for a study of the band edges with spin–orbit coupling (methods run: r²SCAN+SOC) used 2.9 vCPU-minutes.", "A calculation may also rest on runs that weren't added for it."]}}